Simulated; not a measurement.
{"formula": "RbCdB3O6", "space_group": "C2/c", "property": "electric field gradients and quadrupole couplings", "method": {"name": "r²SCAN", "program": "dft", "known_error": "In our tests on 74 crystals, 83 quadrupole couplings of various elements lay typically 10% from the measured ones, and within 25% four times in five, though small ones can be far off."}, "notes": ["The gradients are for atoms at rest. Vzz is the tensor's principal value of largest size. A coupling is the size of eQVzz/h, for the isotope's tabulated quadrupole moment Q (Stone, IAEA, INDC(NDS)-0833, 2021). A site's number counts its element's sites in the structure's order.", "The remaining notes are on the crystal's structure and ground state.", "The gap in r²SCAN is typically 20 to 30% too narrow, by our tests."], "structure": {"cell": {"a": 7.409, "b": 13.36, "c": 12.627, "beta": 106.34}, "sites": [["Rb", "8f", 0.1884, 0.0059, 0.3702], ["Cd", "8f", 0.1697, 0.3231, 0.8775], ["B", "8f", 0.0091, 0.3224, 0.4111], ["B", "8f", 0.2342, 0.442, 0.3726], ["B", "8f", 0.2354, 0.2374, 0.6592], ["O", "8f", 0.0774, 0.4198, 0.4099], ["O", "8f", 0.1068, 0.2451, 0.3781], ["O", "8f", 0.1425, 0.3136, 0.6877], ["O", "8f", 0.1469, 0.3067, 0.0584], ["O", "8f", 0.1801, 0.1382, 0.6659], ["O", "8f", 0.1964, 0.0331, 0.1249]], "relaxed_in": "r²SCAN", "starting_structure": "a calculated one from the Materials Project"}, "values": {"sites": {"Rb": {"Vzz_1e21_V_per_m2": 4.27, "asymmetry": 0.29, "isotope": "87Rb", "quadrupole_coupling_size_MHz": 13.8, "highest_NQR_line_MHz": 6.99}, "Cd": {"Vzz_1e21_V_per_m2": 5.98, "asymmetry": 0.44}, "B1": {"Vzz_1e21_V_per_m2": 2.62, "asymmetry": 0.49, "Vzz_axis": "at 89° to its shortest bond (to O)", "isotope": "11B", "quadrupole_coupling_size_MHz": 2.57, "highest_NQR_line_MHz": 1.34}, "B2": {"Vzz_1e21_V_per_m2": 2.48, "asymmetry": 0.64, "Vzz_axis": "at 89° to its shortest bond (to O)", "isotope": "11B", "quadrupole_coupling_size_MHz": 2.44, "highest_NQR_line_MHz": 1.3}, "B3": {"Vzz_1e21_V_per_m2": 2.67, "asymmetry": 0.49, "Vzz_axis": "at 90° to its shortest bond (to O)", "isotope": "11B", "quadrupole_coupling_size_MHz": 2.62, "highest_NQR_line_MHz": 1.36}, "O1": {"Vzz_1e21_V_per_m2": 7.76, "asymmetry": 0.51, "isotope": "17O", "quadrupole_coupling_size_MHz": 4.81, "highest_NQR_line_MHz": 1.38}, "O2": {"Vzz_1e21_V_per_m2": 7.89, "asymmetry": 0.47, "isotope": "17O", "quadrupole_coupling_size_MHz": 4.88, "highest_NQR_line_MHz": 1.41}, "O3": {"Vzz_1e21_V_per_m2": -8.09, "asymmetry": 0.19, "isotope": "17O", "quadrupole_coupling_size_MHz": 5.01, "highest_NQR_line_MHz": 1.49}, "O4": {"Vzz_1e21_V_per_m2": -6.8, "asymmetry": 0.32, "isotope": "17O", "quadrupole_coupling_size_MHz": 4.21, "highest_NQR_line_MHz": 1.24}, "O5": {"Vzz_1e21_V_per_m2": 7.71, "asymmetry": 0.52, "isotope": "17O", "quadrupole_coupling_size_MHz": 4.77, "highest_NQR_line_MHz": 1.37}, "O6": {"Vzz_1e21_V_per_m2": -5.85, "asymmetry": 0.75, "isotope": "17O", "quadrupole_coupling_size_MHz": 3.62, "highest_NQR_line_MHz": 0.999}}}, "ground_state": {"method": "r²SCAN", "program": "dft", "energy_above_hull_meV_per_atom": 11, "magnetic_order": "none"}, "notes_on_the_results": {"notes": ["By Löwdin's projections, B1's p orbital along the axis of Vzz holds 0.54 electrons, and the two across it 0.62 each on average; B2's p orbital along the axis of Vzz holds 0.56 electrons, and the two across it 0.62 each on average; B3's p orbital along the axis of Vzz holds 0.53 electrons, and the two across it 0.62 each on average. These counts move charge from anions to cations, so they compare only between sites with like neighbours, and to about 0.03 electron. In our tests an imbalance of under 0.2 electron followed the gradient poorly."]}, "run_times": {"this_property": ["r²SCAN single point with electric field gradients (44 atoms, 75 k-points): 15 s on 16 vCPUs (AMD EPYC).", "r²SCAN single point (44 atoms, 75 k-points): 34 s on 16 vCPUs (AMD EPYC).", "Together these used 13 vCPU-minutes."]}}